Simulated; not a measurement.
{"formula": "HoIr", "space_group": "Pm-3m", "property": "an error bar on a formation energy", "method": {"name": "BEEF-vdW's ensemble, starting from the crystal as relaxed in r²SCAN", "program": "VASP 6.6.1", "settings": {"compare": "elements"}, "run_in": "BEEF-vdW", "as_run": ["Energies in BEEF-vdW, by VASP. Each spread is one standard deviation over its ensemble of functionals, with the structures and densities held.", "The crystal was relaxed again in BEEF-vdW, from its ground state's magnetic order, and its volume grew by 3.0% and it lost its moments."], "by_quantity": ["formation energy: BEEF-vdW, with its ensemble's spread"], "in_general": "The crystal, its elements and competing phases are relaxed in BEEF-vdW, a trained functional with an ensemble of variants (Wellendorff et al., 2012). Of our 124 nonmagnetic compounds, 65% had a measured enthalpy within one spread. BEEF-vdW's formation enthalpies were 0.18 eV per atom too shallow for insulators, 0.12 for carbides, nitrides and borides, and about right for intermetallics. The spread misses errors that all variants share, as in NiO. VASP gives the energies, their parts, forces and stresses, and ASE makes the ensemble's members from the parts. Our own scripts step the structures to their minima, take differences between phases, and work out the members' spread and shares.", "caveats": ["Our PAW files hold the 4f electrons of Ho in the core, as those of a trivalent ion, so its 4f moments and levels are left out unless a method treats that shell by name."]}, "notes": ["Energies in BEEF-vdW, by VASP. Each spread is one standard deviation over its ensemble of functionals, with the structures and densities held.", "It wasn't set against any competing phase.", "All the ensemble's functionals are GGAs, so its spread leaves out what a U or exact exchange would do to d or f electrons with moments. Our 124 test compounds had no moments."], "structure": {"cell": {"a": 3.387}, "sites": [["Ho", "1a", 0, 0, 0], ["Ir", "1b", 0.5, 0.5, 0.5]], "relaxed_in": "r²SCAN", "starting_structure": "a measured one from the Crystallography Open Database"}, "values": {"formation_energy_in_BEEF-vdW_in_eV_per_atom": -0.893, "spread_of_the_formation_energy_over_BEEF-vdW's_ensemble_in_eV_per_atom": 0.199}, "notes_on_the_results": {"notes": ["The crystal was relaxed again in BEEF-vdW, from its ground state's magnetic order, and its volume grew by 3.0% and it lost its moments.", "Formation energy: −0.893 eV per atom, with a spread of 0.199, from hcp Ho (space group P6_3/mmc) and fcc Ir (space group Fm-3m)."], "on_the_method": {"uncertainty_of_the_calculation": {"formation energy": "0.2 eV per atom"}}}, "run_times": {"this_calculation": ["VASP, BEEF-vdW single point (4 atoms, 64 k-points, spin-polarised, light settings): 30 s on 16 vCPUs (Intel Xeon).", "The learned potential PET-OMat, finite-difference Hessian to precondition DFT's relaxation, 5 runs (4 atoms): 8 to 11 s each on 4 vCPUs (AMD EPYC), summing to 49 s.", "VASP, BEEF-vdW relaxation, 5 runs (4 atoms): from 2.0 min (294 k-points, spin-polarised, 4 steps) to 4.8 min (1,352 k-points, spin-polarised, 3 steps) on 16 vCPUs (Intel Xeon), summing to 16 min.", "VASP, BEEF-vdW single point with its error ensemble, 3 runs: from 21 s (2 atoms, 2,250 k-points) to 58 s (4 atoms, 1,352 k-points) on 16 vCPUs, summing to 1.7 min.", "Together these used 4.9 vCPU-hours."]}}